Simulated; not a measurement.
{"formula": "Sr2Ca3Mg2", "space_group": "Cmmm", "property": "plasma frequency and Fermi velocity", "method": {"name": "r²SCAN", "program": "The DFT code and BoltzTraP2 26.3.1", "known_error": "In our tests on 28 metals, its plasma frequencies missed the measured ones by 13% in the median and were mostly too high, most of all in the magnets Fe and FeSn, at 1.7 and 2.6 times the measured."}, "notes": ["BoltzTraP2 interpolated the bands from 1320 irreducible k-points. The sums over the Fermi surface are at 300 K, without spin–orbit coupling. The plasma frequency is Drude's, unscreened. All electrons are taken to have one mean free path λ, which isn't calculated. Correlations that make electrons heavier are left out.", "These are the figures of the magnetic order that is given, and can change much with that order."], "structure": {"cell": {"a": 4.093, "b": 34.472, "c": 4.009}, "sites": [["Sr", "4i", 0, 0.1958, 0], ["Ca", "2c", 0.5, 0, 0.5], ["Ca", "4i", 0, 0.0769, 0], ["Mg", "4j", 0, 0.3694, 0.5]], "relaxed_in": "r²SCAN", "starting_structure": "a calculated one from the Alexandria database"}, "values": {"plasma_frequency_eV": 3.17, "rms_fermi_velocity_1e5_m_per_s": 4.15, "resistivity_times_mean_free_path_1e-16_ohm_m2": 23.1, "lowest_plasma_frequency_eV": 1.75, "highest_plasma_frequency_eV": 3.71, "resistivity_times_mean_free_path_along_best_axis_1e-16_ohm_m2": 17.3, "resistivity_times_mean_free_path_along_worst_axis_1e-16_ohm_m2": 53.2}, "ground_state": {"method": "r²SCAN", "program": "dft", "energy_above_hull_meV_per_atom": null, "magnetic_order": "antiferromagnetic"}, "notes_on_the_results": {"notes": ["The plasma frequency is 3.71 eV along c, 3.64 along a and 1.75 along b, with a root mean square of 3.17. On their own k-mesh, these sums have 0.90 states per eV and atom at the Fermi level.", "The resistivity times λ is 17.3 × 10⁻¹⁶ Ω m² along c, 18.9 along a and 53.2 along b, with a harmonic mean of 23.1.", "The remaining notes are on the crystal's structure and ground state.", "The spin density's absolute value adds up to 0.99 μB per formula unit, and the moments within atomic spheres, without their signs, to 0.10. Before it's relaxed, this state lies 3.1 meV per atom below the one without spin, and 3.0 on a finer k-mesh. Another pattern of the spins is too close in energy to rank, so the pattern is in doubt, and with it the bands near the Fermi level. DFT often gives a metal weak moments that the real one lacks, so this one's may not be real.", "The energy above the hull has no value, since the competing phases weren't searched for spins that no one atom holds, which could lower them too.", "In a separate calculation of its elastic constants, without spin, a strained cell relaxed to 6 meV per atom below this state, so the crystal would distort."]}, "run_times": {"this_property": ["r²SCAN single point with band energies, 2 runs (14 atoms, 144 k-points, spin-polarised): 2.7 min (bands at 105 k-points) and 3.4 min (bands at 41 k-points) on 4 vCPUs (Intel Xeon).", "r²SCAN single point with band energies, 8 runs (14 atoms, 144 k-points, spin-polarised): from 75 s (bands at 320 k-points) to 3.7 min (bands at 660 k-points) on 16 vCPUs (Intel Xeon), summing to 19 min.", "BoltzTraP2, band interpolation and Boltzmann transport, 5 runs (14 atoms): from 7 s (30 bands, 41 irreducible k-points) to 18 s (32 bands, 1,320 irreducible k-points) on 4 vCPUs, summing to 54 s.", "Together these used 5.6 vCPU-hours."]}}